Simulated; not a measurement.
{"formula": "BaRuIrGe2", "space_group": "I-4m2", "property": "phonon-limited electrical resistivity", "method": {"name": "Harmonic phonons and their coupling to the electrons by linear response in r²SCAN, without spin–orbit coupling, and then the Boltzmann equation, whose result our own script scales to the converged plasma energy", "program": "dft", "known_error": "In our tests it gave 0.35 to 1.6 times the measured resistivities of 37 compounds, and typically 0.85 times."}, "notes": ["The mesh of phonons stands for a supercell 12 Å wide. The electrons' smearing of 0.4 eV, with which the phonons were calculated, can hide a weak charge-density wave. For the sums over the Fermi surface, the phonons and their coupling were interpolated onto a much denser mesh.", "The resistivity that is given without an axis is the inverse of the conductivity's mean over directions, the mean free path is a mean too, and the plasma energy a root mean square.", "Spin–orbit coupling is left out, which may matter with Ir.", "In our tests on 20 superconductors, λ in r²SCAN was typically 1.5 times the value inferred from experiment."], "caution": "Some of these results are doubtful; see the notes after them.", "structure": {"cell": {"a": 4.291, "c": 11.427}, "sites": [["Ba", "2a", 0, 0, 0], ["Ru", "2c", 0, 0.5, 0.25], ["Ir", "2d", 0, 0.5, 0.75], ["Ge", "4e", 0, 0, 0.3512]], "relaxed_in": "r²SCAN", "starting_structure": "a calculated one from the Alexandria database"}, "values": {"resistivity_300K_microohm_cm": 24, "resistivity_by_axis_300K_microohm_cm": {"a": 34, "c": 15}, "resistivity_rise_300K_percent_per_K": 0.36, "resistivity_77K_microohm_cm": 4.3, "resistivity_of_8nm_wire_along_best_of_three_axes_300K_microohm_cm": 25, "current_weighted_mean_free_path_300K_nm": 9.4, "drude_lifetime_300K_fs": 16, "electronic_thermal_conductivity_by_wiedemann_franz_300K_W_per_m_K": 30, "plasma_energy_eV": 3.5, "plasma_energy_by_axis_eV": {"a": 3.0, "c": 4.4}, "root_mean_square_fermi_speed_1e6_m_per_s": 0.52, "states_of_both_spins_at_fermi_level_per_eV_per_atom": 0.36, "electron_phonon_coupling_lambda": 0.26, "transport_electron_phonon_coupling": 0.26, "phonon_energy_below_which_half_of_the_transport_coupling_lies_meV": 12, "phonon_energy_below_which_half_of_the_resistivity_at_77K_lies_meV": 10}, "ground_state": {"method": "r²SCAN", "program": "dft", "energy_above_hull_meV_per_atom": 0, "magnetic_order": "none"}, "notes_on_the_results": {"notes": ["In μΩ cm, the resistivity is 1207 times the transport coupling, λ_tr, over the square of the plasma energy in eV, times 0.96 for how fully 300 K excites the phonons, and times 0.99 for the rest: the current favours the states that scatter least, and the bands change within kT of the Fermi level. The rise with temperature and the value at 77 K are by Ziman's formula, which at 77 K lay 10 to 80% above the full Boltzmann equation in our tests.", "The wire is a square one along c, the best of three directions at right angles, whose walls scatter every electron diffusely. Wires in other directions may differ: in our two tests on cubic metals, they gave up to 7% more in NiAl, and about twice as much in ReO₃.", "The mean free path isn't scaled to the converged plasma energy, and its convergence with the mesh for the Fermi surface wasn't checked. With an eighth of the points on the mesh for the Fermi surface, the resistivity comes out within 1%, and the wire's differs by under 1%. The full mesh's density of states is within 3% of the converged one. The phonons' own mesh wasn't refined. At q = (0.5, 0, 0.5) in the reciprocal axes of the cell that is given, where a distortion would double the primitive cell, the phonons are merely interpolated, so an instability there could be missed."]}, "run_times": {"this_property": ["r²SCAN single point, 2 runs (5 atoms): 6 s (100 k-points) and 21 s (864 k-points) on 4 vCPUs (Intel Xeon).", "r²SCAN relaxation (5 atoms, 400 k-points, 2 steps): 10 s on 4 vCPUs (Intel Xeon).", "r²SCAN DFPT electron–phonon coupling with its ground state, Boltzmann resistivity and Eliashberg equations (5 atoms, 432 k-points, 16-point q-mesh, 8,192-point fine k- and q-mesh): 45 min on 60 vCPUs (Intel Xeon).", "Together these used 45 vCPU-hours."]}}